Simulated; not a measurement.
{"formula": "CuAs2O4", "space_group": "P4_2/mbc", "property": "relaxed structure and ground state", "method": {"name": "optB86b-vdW", "program": "VASP 6.6.1", "in_general": "The crystal is relaxed with density functional theory in VASP, a plane-wave PAW code, using optB86b-vdW, a nonlocal van der Waals functional, with spin. DFT starts from a learned potential's guess (PET-MAD or PET-OMat) where that lies near the starting structure, and from the starting structure too where the guess goes far. A few collinear magnetic orders are tried wherever a moment survives, and the relaxation keeps the starting symmetry unless such an order lowers it. All this is at 0 K, for perfectly ordered crystals, without zero-point energy, spin–orbit coupling or a Hubbard U. VASP gives the energies, forces and stresses, and our own optimiser moves the atoms and the cell, with the stress corrected for the finite cutoff."}, "caution": "Some of these results are doubtful; see the notes after them.", "structure": {"cell": {"a": 8.652, "c": 5.588}, "sites": [["Cu", "4d", 0, 0.5, 0.25], ["As", "8h", 0.1586, 0.2017, 0], ["O", "8g", 0.202, 0.702, 0.25], ["O", "8h", 0.1268, 0.4061, 0]], "relaxed_in": "optB86b-vdW", "starting_structure": "a measured one from the Crystallography Open Database", "before_relaxation": {"space_group": "P4_2/mbc", "cell": {"a": 8.592, "c": 5.573}, "sites": [["Cu", "4d", 0, 0.5, 0.25], ["As", "8h", 0.1613, 0.2008, 0], ["O", "8g", 0.2034, 0.7034, 0.25], ["O", "8h", 0.1246, 0.4029, 0]]}}, "values": {"volume_Å3_per_atom": 14.94, "density_g_per_cm3": 4.4, "formation_energy_eV_per_atom": -1.087, "band_gap_eV": 0.71, "least_direct_gap_eV": 1.11, "magnetic_order": "ferromagnetic", "net_spin_moment_μB_per_formula_unit": 1.0, "largest_atomic_spin_moment_μB": 0.62}, "measured": ["Measured at an unlisted temperature: a = 8.592 Å and c = 5.573 Å (Pertlik, Mineralogy and Petrology, 1975; COD 9009582). The relaxed volume is 1.7% larger. In the measured cell, the relaxed fractional coordinates put every atom within 0.04 Å of its measured place."], "notes_on_the_results": {"notes": ["Relaxed CuAs₂O₄: space group P4_2/mbc, 28 atoms in the primitive cell, 14.94 Å³ per atom, 4.40 g/cm³", "Neighbours: Cu has 6 O (4 at 1.95 and 2 at 2.47 Å) [CuO₆ octahedron, uneven bonds, angles 84 to 96°]. As has 3 O (1 at 1.79 and 2 at 1.85 Å) [AsO₃ trigonal pyramid]. O1 has 2 As at 1.85 Å (125° apart) and 1 Cu at 2.47 Å. O2 has 1 As at 1.79 Å and 2 Cu at 1.95 Å. The shortest Cu–Cu distance is 2.79 Å.", "Formation energy: −1.087 eV per atom, from fcc Cu (space group Fm-3m), grey As (space group R-3m) and O₂ molecules.", "Magnetism: undecided, since the lowest states are too close to rank with confidence. One has opposed spins and no net moment, and the results here are for another, which is ferromagnetic, with a net moment of 1.00 μB per formula unit (μ₀M = 0.111 T). The moments within atomic spheres, whose radii are about 0.4 of each atom's shortest bond and so grow with it, are Cu 0.62, O2 0.15 μB.", "This is the lowest state found from 11 collinear starts. On the structure relaxed from parallel spins, rougher runs with fewer k-points give the states these energies in meV per Cu, by the share of Cu–Cu pairs that are opposed: half at 2.79 Å and half at 6.12 Å, −0.9; parallel, 0; half at 2.79 Å and none at 6.12 Å, +1.7; half at 2.79 Å and all at 6.12 Å, +1.9; all at 2.79 Å and all at 6.12 Å, +9.0. With each relaxed and with the full k-points, the best other state lies 0.2 meV per Cu higher. The gap depends on the order: in optB86b-vdW and on the same k-points, the other state, with opposed spins and no net moment, has a gap that is 0.18 eV wider. The list leaves out further states, from +3.7 up.", "By our own fit to the orders' energies, the couplings compete. So a non-collinear order, which this search leaves out, may be lower.", "Band gap (optB86b-vdW): 0.71 eV, from the top of the valence bands at M in the majority spin to the bottom of the conduction bands at a point near k = (0.5, 0.5, 0.47) in the other. The least direct gap within one spin is 1.11 eV, at a point near k = (0, 0, 0.33). Here k is in the reciprocal axes of the conventional cell."], "on_the_method": {"caveats": ["By our own fit to the orders' energies, the couplings compete. So a non-collinear order, which this search leaves out, may be lower."]}}, "run_times": {"this_calculation": ["VASP, optB86b-vdW single point, 15 runs: from 60 s (28 atoms, 24 k-points, light settings) to 15 min (56 atoms, 12 k-points, spin-polarised, light settings) on 32 vCPUs, summing to 85 min.", "The learned potential PET-OMat, finite-difference Hessian to precondition DFT's relaxation, 8 runs: from 8 s (28 atoms) to 13 s (56 atoms) on 4 vCPUs (AMD EPYC), summing to 80 s.", "VASP, optB86b-vdW relaxation, 8 runs (spin-polarised): from 8.2 min (28 atoms, 54 k-points, 3 steps) to 66 min (56 atoms, 32 k-points, 3 steps) on 32 vCPUs (AMD EPYC), summing to 4.5 h.", "VASP, optB86b-vdW single point with band energies (28 atoms, 64 k-points, bands at 105 k-points, spin-polarised): 23 min on 32 vCPUs (AMD EPYC).", "Together these used 200 vCPU-hours."]}}